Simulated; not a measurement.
{"formula": "C32H34", "space_group": "P-1", "property": "band gap", "method": {"name": "HSE06, without phonons or spin–orbit coupling, but for the values that name the coupling", "program": "dft", "known_error": "In our tests on crystals of molecules or rare-gas atoms, HSE06's gap was 2 to 4.6 eV narrower than our G₀W₀'s and 3.8 narrower than one measured band gap, though 0.3 above one edge of absorption."}, "notes": ["HSE06's band edges were sought on its k-mesh, at points where the ground state's bands lie at or near their edges, and where its own levels pointed to a narrower gap. So a place that symmetry doesn't fix is usually taken from those bands, and is only rough.", "Coordinates of k are in the reciprocal axes of the conventional cell."], "values": {"band_gap_eV": 4.82, "gap_type": "direct", "valence_top_at": "near k = (−0.37, 0.49, 0.13)", "conduction_bottom_at": "near k = (−0.37, 0.49, 0.13)", "least_direct_gap_eV": 4.82, "band_gap_with_spin_orbit_eV": 4.82}, "structure": {"cell": {"a": 6.036, "b": 8.764, "c": 10.576, "alpha": 97.09, "beta": 97.24, "gamma": 97.69}, "sites": [["C", "2i", 0.019, 0.0597, 0.2657], ["C", "2i", 0.0461, 0.9163, 0.304], ["C", "2i", 0.093, 0.5972, 0.6175], ["C", "2i", 0.0922, 0.6624, 0.8623], ["C", "2i", 0.1171, 0.1617, 0.6357], ["C", "2i", 0.1324, 0.4736, 0.4048], ["C", "2i", 0.1708, 0.8714, 0.7124], ["C", "2i", 0.1626, 0.5012, 0.8704], ["C", "2i", 0.1907, 0.7073, 0.7407], ["C", "2i", 0.2234, 0.5688, 0.5196], ["C", "2i", 0.2406, 0.7784, 0.9708], ["C", "2i", 0.3103, 0.0966, 0.6171], ["C", "2i", 0.3364, 0.953, 0.6549], ["C", "2i", 0.3979, 0.517, 0.8243], ["C", "2i", 0.4338, 0.6855, 0.7961], ["C", "2i", 0.4762, 0.7955, 0.9246], ["H", "2i", 0.0885, 0.3362, 0.1385], ["H", "2i", 0.0438, 0.4092, 0.8083], ["H", "2i", 0.0937, 0.2717, 0.6032], ["H", "2i", 0.1477, 0.1186, 0.2183], ["H", "2i", 0.1965, 0.866, 0.2874], ["H", "2i", 0.1692, 0.473, 0.9682], ["H", "2i", 0.1779, 0.8899, 0.9819], ["H", "2i", 0.2392, 0.456, 0.3308], ["H", "2i", 0.2431, 0.7343, 0.0631], ["H", "2i", 0.3993, 0.6218, 0.5324], ["H", "2i", 0.3965, 0.4341, 0.7381], ["H", "2i", 0.4411, 0.1571, 0.572], ["H", "2i", 0.3921, 0.2362, 0.0069], ["H", "2i", 0.4876, 0.9038, 0.6383], ["H", "2i", 0.4385, 0.2914, 0.2661], ["H", "2i", 0.4702, 0.0848, 0.0903], ["H", "2i", 0.4684, 0.5039, 0.1032]], "relaxed_in": "r²SCAN+rVV10", "starting_structure": "a measured one from the Crystallography Open Database"}, "ground_state": {"method": "r²SCAN+rVV10", "program": "dft", "energy_above_hull_meV_per_atom": 123, "band_gap_eV": 4.09, "magnetic_order": "none"}, "notes_on_the_results": {"notes": ["The valence bands are as high at the zone-boundary point k = (0, 0.5, −0.5), to within 0.01 eV.", "Spin–orbit coupling doesn't change the gap in r²SCAN on this structure, and so is taken not to change HSE06's.", "The remaining notes are on the crystal's structure and ground state.", "Its volume ends 7% smaller than in the measured structure from which it began. The calculation leaves out thermal and zero-point expansion."]}, "run_times": {"this_property": ["HSE06 single point with band energies (66 atoms, 12 k-points, bands at 9 k-points): 41 s on 16 vCPUs (Intel Xeon).", "r²SCAN single point, 2 runs (66 atoms): 6 s (16 k-points) and 17 s (72 k-points) on 16 vCPUs (AMD EPYC).", "r²SCAN single point with band energies, 2 runs (66 atoms, 16 k-points): 12 s (bands at 46 k-points) and 24 s (bands at 85 k-points) on 16 vCPUs (AMD EPYC).", "r²SCAN+SOC single point with band energies (66 atoms, 16 k-points, with a search for the band edges over many further k-points): 21 s on 16 vCPUs (AMD EPYC).", "Together these used 32 vCPU-minutes.", "Of these, the runs added for a study of the band edges with spin–orbit coupling (methods run: r²SCAN, r²SCAN+SOC) used 21 vCPU-minutes.", "A calculation may also rest on runs that weren't added for it."]}}